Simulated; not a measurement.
{"formula": "BP", "crystal": "BP", "space_group": "F-43m", "property": "how much a point defect lowers the lattice thermal conductivity", "of": {"defect": "C between the atoms", "charge": 1, "unpaired_electrons": 1, "masses_amu": {"C": 12.0}, "1e20_per_cm3_as_percent_of_the_atoms": 0.12}, "series": ["Defects between the atoms in BP, at a charge of +1, as scatterers of heat", "C between the atoms in BP, at each charge, as a scatterer of heat", "C between the atoms in different crystals, at a charge of +1, as a scatterer of heat"], "method": {"programs": "VASP 6.6.1 for the forces, phono3py 4.13 for three-phonon scattering and the Boltzmann equation, FourPhonon 1.3 for four-phonon scattering, and our own scripts for the sum over the three lowest branches, isotope scattering (by Tamura's formula), relaxations, force constants and T-matrix", "steps": ["The defect's spin and starting structure were taken from a separate search of ours in VASP, among several structures. By that search's energies in r²SCAN, set against HSE06's band edges, this is its stable charge for Fermi levels from 0 to 1.05 eV above the valence-band top, in a gap of 1.96 eV.", "It was relaxed in r²SCAN in supercells of 64 and 216 sites, and from r²SCAN's structure in HSE06 and in PBEsol in 64, each at that method's own lattice constants, in a uniform background charge, with its spin held. Since one k-point can distort a defect in the small supercell, r²SCAN relaxed it there with 4 symmetric ones, and the force that one alone then leaves was taken out of the other two methods' relaxations. Its distances and stretching constants are given for the large supercell in r²SCAN, and for the small one in the other two. ", "In each of those, force constants were calculated for the guest and its first neighbours, and for any far-moved or spin-bearing atoms and their neighbours, by moves of ±0.02 Å, with symmetry used for equivalent atoms. In r²SCAN's small supercell that was done for the nearest 16 atoms, out to about the second neighbours, and every method takes the outer ones' part from there. HSE06 and PBEsol take the change from the small supercell to the large one from r²SCAN. Further out, to about 9 Å, the change in the force constants comes from the defect's strain and the pure crystal's third-order constants.", "Each phonon's rate of scattering is the T-matrix's, which holds to all orders for one defect in an endless crystal (after Mingo and others, 2010). It's averaged over the defect's orientations, multiplied by the concentration, and added to the phonon's other rates. A rate that is given for a frequency is a weighted mean over the phonons within about 12% of it, each scaled to it as the fourth power (or within about 20% and as the square, for the pure crystal's). So near a sharp resonance it can be far from the rate at that very frequency. Mass and bonds interfere, so their separate parts don't add up to the whole. A resonance here is a frequency at which one scattering channel's phase shift rises through an odd multiple of π/2, where that channel scatters as strongly as it can. It may be sharp or very broad, and is counted only if the shift goes on by at least 0.1π before it falls back. The shifts are found with the crystal's spectrum smoothed over about 0.2% of its highest frequency, so a resonance that needs a sharper feature of that spectrum, such as a flat band's edge, isn't counted. In 200 tests on coarser grids of frequencies and wavevectors, 96% gave the same result within 3%. In the others the lowest resonance moved by up to 60%, or was found on only one grid.", "The pure crystal was relaxed in each method, at 0 K and with no thermal expansion. HSE06's was relaxed in r²SCAN with the hybrid's change in the forces and stress added, as found in a supercell of 64 atoms.", "Its harmonic force constants come from moving each atom by ±0.02 Å, in r²SCAN in a supercell of 216 atoms. HSE06's and PBEsol's are those, plus the method's own difference from r²SCAN in 64 atoms. Each supercell has one k-point, away from Γ, and a cutoff of 420 eV. The dipoles' long-range part has VASP's Born charges in PBEsol, and the electronic permittivity in r²SCAN from our DFT code.", "Its third- and fourth-order constants were fitted to the forces in small, randomly shaken supercells, in r²SCAN and in PBEsol. HSE06 has no fit of its own. It takes r²SCAN's, with the third order multiplied by 1.04, the ratio of the two methods' cubic forces in one shaken supercell.", "The conductivity is the lattice's alone, with three-phonon, four-phonon and natural isotope scattering, and is a mean over directions unless one is named. Relaxation times were summed over a mesh of 29,791 wavevectors, except in the three lowest branches, which our own script summed over 6,000 distinct ones that crowd towards Γ. There the three- and four-phonon rates are interpolated, with the three-phonon ones near Γ calculated on meshes two and four times as fine. For longer waves than were calculated, both are taken to fall as the square of the frequency. What the full solution of the Boltzmann equation adds to the relaxation times' result was taken from a mesh of 9,261 wavevectors, and the tunnelling between branches was added."], "known_error": "This method missed our pass mark against measurements at 300 K. For 11 impurities that give few free carriers, r²SCAN's added thermal resistivity is typically off by a factor of 1.6, either way, where the mark was 1.5. The worst three are off by 2.5 to 3, and the conductivity itself typically by 22%. Of 21 pairs of their samples that differ clearly, 15 are in the right order. A twelfth impurity gave no result. No interstitial is in that check. It's much worse for dopants that give free carriers. For five in Si, 3C-SiC and GaN, the measured added resistivity is typically four times r²SCAN's, and can be far more, probably because the carriers' own scattering is left out. So these values aren't those of a crystal with that many free carriers. The change in the force constants is cut off beyond the nearest atoms, in every method alike. Against r²SCAN's own forces for a frozen sound wave, on ten dopants, that put the bonds' part of the scattering off by about 10% in the middle of the acoustic band, and by a typical factor of 1.5 (2.7 at worst) at the lowest frequencies tested, either way. Against published calculations of 12 defects, r²SCAN's added resistivity is within 40% for nine. For three shallow dopants it's about two to four times smaller than theirs, which we haven't explained."}, "results": {"r²SCAN": {"mean_conductivity_at_300_K_without_free_carriers_W_per_m_K": {"pure": 452, "1e17 per cm³": 450, "1e18 per cm³": 436, "1e19 per cm³": 352, "1e20 per cm³": 180, "1e21 per cm³": 67.3}, "defects_per_cm3_that_lower_it_by": {"a tenth": 3.4e+18, "half": 5.4e+19}, "with_1e20_defects_per_cm3": {"fall_at_300_K_percent": 60, "added_thermal_resistivity_at_300_K_m_K_per_kW": 3.3, "conductivity_at_300_K_with_part_of_the_scattering_W_per_m_K": {"the change of the bonds alone, as if the guest had no mass": 193}, "other_conductivities_W_per_m_K": {"at 200 K": {"pure": 903, "with_defects": 294}, "at 400 K": {"pure": 297, "with_defects": 136}, "at 600 K": {"pure": 177, "with_defects": 96.8}, "with boundaries that limit free paths to 20 nm, at 300 K": {"pure": 34.1, "with_defects": 27.0}, "with boundaries that limit free paths to 100 nm, at 300 K": {"pure": 105, "with_defects": 60.0}, "with boundaries that limit free paths to 1000 nm, at 300 K": {"pure": 272, "with_defects": 106}}, "below_which_half_of_the_heat_is_carried_by_relaxation_times_at_300_K": {"frequency_THz": {"pure": 5.7}, "free_path_nm": {"pure": 540}}, "mean_scattering_rates_of_phonons_at_300_K_per_ns": {"1.5 THz": {"by_the_defects": 0.13, "by_their_bonds_alone": 0.13, "in_the_pure_crystal": 2.3}, "2 THz": {"by_the_defects": 0.46, "by_their_bonds_alone": 0.43, "in_the_pure_crystal": 4.8}, "3 THz": {"by_the_defects": 3.1, "by_their_bonds_alone": 2.8, "in_the_pure_crystal": 7.2}, "4 THz": {"by_the_defects": 16, "by_their_bonds_alone": 13, "in_the_pure_crystal": 6.8}, "6 THz": {"by_the_defects": 130, "by_their_bonds_alone": 110, "in_the_pure_crystal": 15}, "8 THz": {"by_the_defects": 110, "by_their_bonds_alone": 88, "in_the_pure_crystal": 36}}}, "lowest_resonance": {"frequency_THz": 6.0}, "the_guest's_neighbours": [{"to": "1 B", "distance_Å": 1.44, "stretching_constant_eV_per_Å2": 31.6}, {"to": "2 P", "distance_Å": 1.75, "stretching_constant_eV_per_Å2": 17.6}], "principal_stiffnesses_against_moving_that_atom_alone_eV_per_Å2": {"C": [6.2, 35.0, 44.3]}}, "HSE06": {"mean_conductivity_at_300_K_without_free_carriers_W_per_m_K": {"pure": 513, "1e17 per cm³": 511, "1e18 per cm³": 491, "1e19 per cm³": 380, "1e20 per cm³": 186, "1e21 per cm³": 68.8}, "defects_per_cm3_that_lower_it_by": {"a tenth": 2.6e+18, "half": 4.2e+19}, "with_1e20_defects_per_cm3": {"fall_at_300_K_percent": 64, "added_thermal_resistivity_at_300_K_m_K_per_kW": 3.4, "conductivity_at_300_K_with_part_of_the_scattering_W_per_m_K": {"the change of the bonds alone, as if the guest had no mass": 201}, "other_conductivities_W_per_m_K": {"at 200 K": {"pure": 1010, "with_defects": 301}, "at 400 K": {"pure": 339, "with_defects": 141}, "at 600 K": {"pure": 202, "with_defects": 101}, "with boundaries that limit free paths to 20 nm, at 300 K": {"pure": 35.3, "with_defects": 27.6}, "with boundaries that limit free paths to 100 nm, at 300 K": {"pure": 112, "with_defects": 61.2}, "with boundaries that limit free paths to 1000 nm, at 300 K": {"pure": 305, "with_defects": 107}}, "below_which_half_of_the_heat_is_carried_by_relaxation_times_at_300_K": {"frequency_THz": {"pure": 5.9}, "free_path_nm": {"pure": 550}}, "mean_scattering_rates_of_phonons_at_300_K_per_ns": {"1.5 THz": {"by_the_defects": 0.15, "by_their_bonds_alone": 0.15, "in_the_pure_crystal": 2.2}, "2 THz": {"by_the_defects": 0.53, "by_their_bonds_alone": 0.5, "in_the_pure_crystal": 4.2}, "3 THz": {"by_the_defects": 3.7, "by_their_bonds_alone": 3.3, "in_the_pure_crystal": 6.2}, "4 THz": {"by_the_defects": 20, "by_their_bonds_alone": 16, "in_the_pure_crystal": 6.6}, "6 THz": {"by_the_defects": 140, "by_their_bonds_alone": 130, "in_the_pure_crystal": 12}, "8 THz": {"by_the_defects": 110, "by_their_bonds_alone": 90, "in_the_pure_crystal": 32}}}, "lowest_resonance": {"frequency_THz": 5.8}, "the_guest's_neighbours": [{"to": "1 B", "distance_Å": 1.44, "stretching_constant_eV_per_Å2": 33.3}, {"to": "2 P", "distance_Å": 1.75, "stretching_constant_eV_per_Å2": 18.7}], "principal_stiffnesses_against_moving_that_atom_alone_eV_per_Å2": {"C": [5.7, 36.0, 45.2]}}, "PBEsol": {"mean_conductivity_at_300_K_without_free_carriers_W_per_m_K": {"pure": 475, "1e17 per cm³": 473, "1e18 per cm³": 452, "1e19 per cm³": 342, "1e20 per cm³": 166, "1e21 per cm³": 61.1}, "defects_per_cm3_that_lower_it_by": {"a tenth": 2.3e+18, "half": 3.7e+19}, "with_1e20_defects_per_cm3": {"fall_at_300_K_percent": 65, "added_thermal_resistivity_at_300_K_m_K_per_kW": 3.9, "conductivity_at_300_K_with_part_of_the_scattering_W_per_m_K": {"the change of the bonds alone, as if the guest had no mass": 179}, "other_conductivities_W_per_m_K": {"at 200 K": {"pure": 938, "with_defects": 269}, "at 400 K": {"pure": 314, "with_defects": 125}, "at 600 K": {"pure": 187, "with_defects": 89.1}, "with boundaries that limit free paths to 20 nm, at 300 K": {"pure": 33.5, "with_defects": 26.0}, "with boundaries that limit free paths to 100 nm, at 300 K": {"pure": 104, "with_defects": 56.2}, "with boundaries that limit free paths to 1000 nm, at 300 K": {"pure": 280, "with_defects": 95.6}}, "below_which_half_of_the_heat_is_carried_by_relaxation_times_at_300_K": {"frequency_THz": {"pure": 5.5}, "free_path_nm": {"pure": 600}}, "mean_scattering_rates_of_phonons_at_300_K_per_ns": {"1.5 THz": {"by_the_defects": 0.21, "by_their_bonds_alone": 0.2, "in_the_pure_crystal": 2.5}, "2 THz": {"by_the_defects": 0.74, "by_their_bonds_alone": 0.69, "in_the_pure_crystal": 4.5}, "3 THz": {"by_the_defects": 5.5, "by_their_bonds_alone": 4.9, "in_the_pure_crystal": 5.9}, "4 THz": {"by_the_defects": 35, "by_their_bonds_alone": 27, "in_the_pure_crystal": 6.4}, "6 THz": {"by_the_defects": 150, "by_their_bonds_alone": 140, "in_the_pure_crystal": 13}, "8 THz": {"by_the_defects": 110, "by_their_bonds_alone": 83, "in_the_pure_crystal": 41}}}, "lowest_resonance": {"frequency_THz": 5.3}, "the_guest's_neighbours": [{"to": "1 B", "distance_Å": 1.44, "stretching_constant_eV_per_Å2": 31.7}, {"to": "2 P", "distance_Å": 1.75, "stretching_constant_eV_per_Å2": 17.8}], "principal_stiffnesses_against_moving_that_atom_alone_eV_per_Å2": {"C": [4.9, 34.3, 42.3]}}}, "agreement": "At 300 K, 1e20 of these defects per cm³ lower the mean conductivity by 60% in r²SCAN, 64% in HSE06 and 65% in PBEsol. So the methods agree closely on the added resistivity, whose largest value is 1.18 times the smallest. The lowest resonance is at 6.0 THz in r²SCAN, 5.8 THz in HSE06 and 5.3 THz in PBEsol.", "structure": {"host": {"cell_in_Å": {"r²SCAN": {"a": 4.532}, "HSE06": {"a": 4.516}, "PBEsol": {"a": 4.521}}, "sites_in_r²SCAN": [["B", "4a", 0.0, 0.0, 0.0], ["P", "4c", 0.25, 0.25, 0.25]], "starting_structure": "a measured one from the Crystallography Open Database"}, "the_guest's_place_in_r²SCAN_as_fractions_of_the_cell": [0.672, 0.001, 0.5], "nearby_atoms_in_r²SCAN_in_Å_from_the_guest_with_x_along_a_and_y_in_the_plane_of_a_and_b": [["C", 0.0, 0.0, 0.0], ["B", -1.44, 0.0, 0.0], ["P", 0.59, 1.16, 1.17], ["P", 0.59, -1.17, -1.16], ["P", -2.13, -1.22, 1.22], ["P", -2.13, 1.22, -1.22], ["B", 1.58, -0.02, 2.32], ["B", 1.58, 2.32, -0.01], ["B", 1.58, -2.32, 0.02], ["B", 1.58, 0.01, -2.32], ["P", 2.68, -1.15, 1.15], ["P", 2.68, 1.15, -1.15], ["B", -0.77, -2.21, -2.21], ["B", -0.77, 2.21, 2.21], ["B", -0.79, 2.25, -2.25], ["B", -0.79, -2.25, 2.25]]}, "notes": {"on all the methods": ["These values are for this defect alone, spread at random, with no clusters or precipitates. The higher concentrations may be far more than the crystal can dissolve.", "A charged defect comes with free carriers or with other defects that balance its charge, and their own scattering is left out, as is any heat that carriers conduct. For a shallow dopant, the free carriers can scatter more than the dopant does.", "Scattering by the defect's spin, or by its hopping between equivalent distortions, is left out.", "Spin–orbit coupling is left out.", "In r²SCAN, the added resistivity at 1e20 per cm³ changes by 0.17% without the finest mesh of wavevectors, by relaxation times, and by 0.31% if the second neighbours' own force constants come from the strain alone.", "In the small supercell, one k-point leaves a force of up to 0.13 eV/Å in r²SCAN on the structure that was relaxed with several. So the defect feels its periodic images strongly there, and the other methods' differences from r²SCAN are less sure.", "The pure crystal's own force constants and scattering rates were calculated once beforehand, in 77 core-hours, which the runs below leave out.", "VASP prints its BRMIX warning once in a charged cell's first, rough run, since that starts from neutral atoms' density. That one is harmless."]}, "run_times": ["r²SCAN relaxation in VASP, 2 runs (65 to 217 atoms): 371 to 890 s each on 32 vCPUs (AMD EPYC, Intel Xeon).", "r²SCAN relaxation in VASP (65 atoms): 44 s on 16 vCPUs (Intel Xeon).", "r²SCAN force constants in VASP (65 atoms): 1,347 s on 16 vCPUs (AMD EPYC).", "the change in the force constants, and the supercell's stability, 4 runs: 2 s each on 4 vCPUs (AMD EPYC, Intel Xeon).", "r²SCAN force constants in VASP, 4 runs (217 atoms): 1,229 to 1,657 s each on 32 vCPUs (AMD EPYC, Intel Xeon).", "the T-matrix, and the Boltzmann equation in phono3py, 3 runs: 252 to 410 s each on 16 vCPUs (AMD EPYC).", "the scattering's phase shifts, for any resonances, 3 runs: 70 to 104 s each on 16 vCPUs (AMD EPYC, Intel Xeon).", "HSE06 relaxation in VASP (65 atoms): 294 s on 16 vCPUs (AMD EPYC).", "HSE06 single point, with the orbitals' phases, in VASP (65 atoms): 135 s on 16 vCPUs (Intel Xeon).", "HSE06 force constants in VASP, 2 runs (65 atoms): 692 to 2,183 s each on 16 vCPUs (AMD EPYC, Intel Xeon).", "PBEsol relaxation in VASP (65 atoms): 75 s on 16 vCPUs (Intel Xeon).", "PBEsol force constants in VASP (65 atoms): 456 s on 16 vCPUs (AMD EPYC)."]}